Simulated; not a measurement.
{"formula": "Ba4CaInAl5", "space_group": "P-6m2", "property": "relaxed structure and formation energy", "method": {"name": "r²SCAN", "program": "dft", "known_error": "On alloys and other crystals with few anions or none in our tests, it missed measured formation enthalpies by 0.05 eV per atom and volumes by 1.5% on average. Its competing phases and elements may have used any of our builds. Put on one zero, their energies agreed within 0.13 meV per atom in nine of ten, but about one magnetic run in fifty ended in another state."}, "notes": ["A learned potential took the relaxation's first steps, and DFT finished it. No distortion of lower symmetry was looked for, except any that an order of spins or orbitals brings, so the crystal may be unstable against one.", "The hull is built from a list of measured and predicted phases of these elements, in the same method. Most of those were relaxed by a learned potential and then loosely by DFT, which in a few left the potential's cell as it was.", "The states at the Fermi level are averaged over about 0.1 eV.", "A label such as Ba1 counts that element's sites, in the structure's order.", "The formation energy is relative to bcc Ba, fcc Ca, tetragonal In and fcc Al.", "Our list of phases has no other structure of this formula, so none was compared."], "structure": {"cell": {"a": 6.048, "c": 10.885}, "sites": [["Ba", "2g", 0, 0, 0.3264], ["Ba", "2h", "1/3", "2/3", 0.1958], ["Ca", "1e", "2/3", "1/3", 0], ["In", "1a", 0, 0, 0], ["Al", "2i", "2/3", "1/3", 0.3207], ["Al", "3k", 0.4868, 0.5132, 0.5]], "relaxed_in": "r²SCAN", "before_relaxation": {"source": "a calculated one from the Open Quantum Materials Database", "space_group": "P-6m2", "cell": {"a": 6.067, "c": 10.902}, "sites": [["Ba", "2g", 0, 0, 0.3277], ["Ba", "2h", "1/3", "2/3", 0.1963], ["Ca", "1e", "2/3", "1/3", 0], ["In", "1a", 0, 0, 0], ["Al", "2i", "2/3", "1/3", 0.3179], ["Al", "3k", 0.4874, 0.5126, 0.5]]}}, "values": {"formation_energy_eV_per_atom": -0.355, "energy_above_hull_meV_per_atom": 7, "cohesive_energy_eV_per_atom": 3.14, "band_gap_eV": 0.0, "states_at_fermi_level_per_eV_per_atom": 0.58, "unenhanced_sommerfeld_coefficient_mJ_per_K2_per_mol_of_atoms": 1.38, "density_g_per_cm3": 4.04, "volume_Å3_per_atom": 31.35, "magnetic_order": "none", "dimensions_of_bonding": 3, "is_polar": false, "nearest_neighbours_Å": {"Al–Al": 2.71, "Ba–Al": 3.49, "Ca–Al": 3.49, "Ca–In": 3.49}, "neighbours": {"Ba1": "9 Al (3 at 3.49 and 6 at 3.57 Å), 1 In at 3.55 Å and 4 Ba (3 at 3.77 and 1 at 3.78 Å)", "Ba2": "6 Al (3 at 3.68 and 3 at 3.75 Å), 4 Ba (3 at 3.77 and 1 at 4.26 Å), 3 Ca at 4.09 Å and 3 In at 4.09 Å", "Ca": "2 Al at 3.49 Å, 3 In at 3.49 Å and 6 Ba at 4.09 Å", "In": "3 Ca at 3.49 Å and 8 Ba (2 at 3.55 and 6 at 4.09 Å)", "Al1": "3 Al at 2.71 Å, 1 Ca at 3.49 Å and 6 Ba (3 at 3.49 and 3 at 3.75 Å)", "Al2": "6 Al (2 at 2.71, 2 at 2.78 and 2 at 3.26 Å) and 6 Ba (4 at 3.57 and 2 at 3.68 Å) [distorted icosahedron]"}, "lowest_mixture_of_other_formulas": [{"formula": "Ba5InAl5", "space_group": "P-6m2", "share_of_atoms": 0.6, "formation_energy_eV_per_atom": -0.355, "structure_is_from": "OQMD"}, {"formula": "CaAl2", "space_group": "Fd-3m", "share_of_atoms": 0.273, "formation_energy_eV_per_atom": -0.363, "structure_is_from": "the Materials Project"}, {"formula": "Ba28In11", "space_group": "Imm2", "share_of_atoms": 0.125, "formation_energy_eV_per_atom": -0.395, "structure_is_by_analogy": true}, {"formula": "BaIn", "space_group": "Cmcm", "share_of_atoms": 0.002, "formation_energy_eV_per_atom": -0.579, "structure_is_from": "the Materials Project"}], "energy_above_that_mixture_meV_per_atom": 7}, "notes_on_the_results": {"notes": ["No lower state came from starting with parallel or opposed spins."]}, "run_times": {"relaxation_and_ground_state": ["The learned potential PET-MAD, first guess at the structure, which DFT may not use (11 atoms): 12 s on 4 vCPUs (AMD EPYC).", "r²SCAN single point, 5 runs (11 atoms): from 10 s (144 k-points, light settings) to 39 s (144 k-points, spin-polarised, light settings) on 4 vCPUs (AMD EPYC), summing to 2.1 min.", "r²SCAN single point, 3 runs (22 atoms, 72 k-points, spin-polarised, light settings): 17 to 28 s each on 16 vCPUs (AMD EPYC), summing to 70 s.", "r²SCAN relaxation (11 atoms, 196 k-points, 5 steps): 9 s on 16 vCPUs (AMD EPYC).", "r²SCAN single point with band energies (11 atoms, 196 k-points, bands at 84 k-points): 16 s on 16 vCPUs (AMD EPYC).", "Together these used 34 vCPU-minutes."]}}